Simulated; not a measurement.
{"formula": "PbCl2", "space_group": "Pnma", "property": "barrier to an ion's migration", "of": {"ion": "Pb", "charge": 2, "mechanism": "vacancy", "path": "the easiest"}, "method": {"name": "HSE06 in a supercell, on paths from nudged elastic bands in the learned potential PET-MAD", "program": "The DFT code, with UPET 0.3.1 and ASE 3.30 for the paths", "known_error": "In our tests on 21 barriers of charged defects in insulators, nearly all of them vacancies, HSE06 missed the measured one by 0.16 eV on average and was too low in 17, where r²SCAN missed by 0.13 eV."}, "notes": ["The barrier is the least energy, above the lowest form of one isolated vacancy, at which the hops that were found join into an endless path. The energy to make the vacancy, its binding to other defects, and zero-point motion are left out.", "The potential's own figures come from structures that the learned potential PET-MAD relaxed and DFT didn't. The potential was trained on r²SCAN, and has no notion of charge.", "HSE06 samples the supercell's whole zone with one special k-point.", "Within one search, any second potential only recalculates the energies, with no atom moved, and its figures aren't given here.", "The search follows a limited number of forms and hops, and can miss a lower path.", "Fixed settings of the search for hops, unless a run says otherwise: BFGS relaxes the defect's forms to 0.015 eV/Å or for 150 steps, whichever comes first. Each hop is first relaxed halfway along, in up to 5 of the roomiest ways past the atoms in between. Only hops that may bear on a barrier, and a few more, get a band, by one of those ways. Another way gets one only if its middle lies below that band's top, so a lower way can be missed. A band starts with 5 to 9 images between its ends, and has springs of 1 eV/Å² and the improved tangent. FIRE moves it to 0.3 eV/Å or for 25 steps, and then, with its top image climbing and looser limits for the others, to 0.04 eV/Å or for 80 steps. A band that passes a resting place is split there. A top image that hasn't settled is then moved on its own, by BFGS. A hop is given up if its ends relax to other places, if over 0.12 eV/Å is left on its top image, or if an atom jumps over 2.2 Å between images. In a larger cell BFGS relaxes each form and saddle to 0.01 eV/Å or for 110 steps, with a saddle kept from moving along its unstable mode, or along its band if none is found. It counts as lost there if its fastest atom's distance to one of its 4 nearest neighbours changes by over 0.3 Å. Any band still running 120 minutes into the search is stopped, and so is any relaxation at 180 minutes.", "Fixed settings of the denser bands in PET-MAD: up to 12 hops that still have no saddle, and may decide the easiest path or the barrier that was asked for, get such bands from two starts, and keep the lower. Those have 7 to 35 images between their ends, whatever number the run has set, and springs of 5 eV/Å². FIRE moves them whole for up to 250 steps, and only then do their top images climb, by BFGS. They are given up 220 minutes into the search, and in this potential the search's other two limits on time are 180 minutes longer than usual.", "Fixed settings of DFT's correction of a hop: it takes up to 10 quasi-Newton steps, which start from the potential's force constants and move no atom over 0.2 Å. They end once the next is predicted to change the energy by under 0.02 eV, or 0.06 after the last that is allowed, and that change is added. A saddle whose first forces reach 0.15 eV/Å (rms) is also tested by a step off it, if any step is left. HSE06 takes its own such steps after the semilocal functional's, from that one's geometry and force constants wherever it has settled the cell.", "The values leave out spin–orbit coupling.", "The remaining notes are on the crystal's structure and ground state.", "Without spin–orbit coupling, the gap in r²SCAN+rVV10 of a halide of Tl or Pb is typically about 10% too narrow.", "With spin–orbit coupling a gap in r²SCAN+rVV10 is usually too narrow, so it needn't be nearer the real one than the gap without."], "caution": "Some of these results are doubtful; see the notes after them.", "values": {"barrier_eV": 0.81, "path_crosses_the_crystal": "along b", "hops_calculated_in_DFT": [{"between": "two Pb sites", "length_Å": 4.52, "direction": "along b", "saddle_above_the_lowest_form_eV": 0.81}, {"between": "two Pb sites", "length_Å": 4.69, "direction": "in the ac plane", "saddle_above_the_lowest_form_eV": 0.98}], "neighbours_of_the_moving_ion": {"at_the_limiting_saddle": "5 Cl at 2.72 to 2.95 Å", "nearest_other_atom_there": "Cl at 3.50 Å", "nearest_Cl_there_had_they_not_moved": "2.20 to 3.26 Å", "nearest_Cl_when_it_is_on_its_lattice_site": "7 at 2.86 to 3.06 Å"}, "by_the_learned_potential_alone": {"barrier_without_size_correction_eV": null, "energies_along_the_limiting_hop_without_size_correction_eV": [0.0, 0.17, 0.51, 0.73, 0.69, 0.64, 0.7, 0.74, 0.47, 0.17, 0.0], "limiting_hop_bows_by_Å": 1.0}}, "structure": {"cell": {"a": 7.564, "b": 4.52, "c": 9.05}, "sites": [["Pb", "4c", 0.2382, 0.25, 0.0966], ["Cl", "4c", 0.0207, 0.25, 0.8382], ["Cl", "4c", 0.1422, 0.25, 0.4247]], "relaxed_in": "r²SCAN+rVV10", "starting_structure": "a measured one from the Crystallography Open Database"}, "ground_state": {"method": "r²SCAN+rVV10", "program": "dft", "energy_above_hull_meV_per_atom": 0, "magnetic_order": "none"}, "notes_on_the_results": {"notes": ["The supercell has 48 atoms and repeats every 11.8 Å, with the crystal's lattice held. The vacancy is made by removing Pb²⁺, against a uniform background charge, so no polaron goes with it. The lattice is r²SCAN+rVV10's, and HSE06's own could give another barrier. Nothing is added to HSE06 for the dispersion forces that the ground state's method has. The potential has no notion of charge, so its own energies may be those of another charge.", "The barrier isn't corrected for the strain between the defect and its periodic copies, which is often worth 0.1 eV. The potential's correction, from a cell of 288 atoms (19.8 Å), wasn't applied, since its energies shift there against each other by up to 0.26 eV, which is more than strain would explain, so the cell's size may matter more than usual. With the larger cell's energies, the potential's own barrier would go from 0.74 to 1.00 eV. No elastic band was run there, and its forms and saddles were only relaxed again, so one of them may have turned into another. By a sum over point charges, the charge's interaction with its copies makes the barrier too high by about 0.7 eV divided by the static permittivity, which wasn't calculated.", "In the potential, and before any correction for the cell's size, the limiting hop has a resting place on the way, 0.10 eV below the saddle.", "For comparison, r²SCAN+rVV10 by the DFT code puts the limiting saddle 0.88 eV above the same form of the vacancy, in the same supercell, where HSE06 has 0.81.", "On the vacancy as r²SCAN+rVV10 had relaxed it, HSE06 found forces of 0.06 eV/Å (rms), and took 1 step, which moved atoms by up to 0.05 Å. On the saddle as r²SCAN+rVV10 had relaxed it, HSE06 found forces of 0.05 eV/Å (rms), and took 1 step, which moved atoms by up to 0.05 Å.", "Of 6 candidate hops, the potential has a finished band for 5. With no correction for the cell's size, it has the limiting hop's top at 0.74 eV. The lowest hops that this calculation left to the potential are one of 4.88 Å, with its top at 1.13 eV; one of 4.60 Å, at 1.27 eV; one of 5.06 Å along ⟨011⟩, at 1.45 eV. Those with no finished band include one of 6.52 Å, whose roughly relaxed middle lies at 2.65 eV.", "HSE06's barrier was sought only for the easiest path. In the semilocal functional, the easiest path takes 0.88 eV, and joining hops into one network in all three directions takes 1.36 eV, by a calculation that rests partly on structures which only the potential relaxed.", "The potential's own barrier has no value, since the top of a hop that may decide the barrier changes from 0.74 to 1.00 eV between supercells of 48 and 288 atoms. Taken as they stand, its energies give 0.74 eV in this supercell."]}, "run_times": {"this_property": ["HSE06 single point, 7 runs: from 11 s (12 atoms, 12 k-points) to 1.9 min (47 atoms, 1 k-point, charged cell) on 16 vCPUs (Intel Xeon), summing to 6.8 min.", "r²SCAN+rVV10 single point, 7 runs: from 4 s (12 atoms, 12 k-points) to 10 s (47 atoms, 1 k-point, charged cell) on 4 vCPUs (AMD EPYC), summing to 59 s.", "The learned potential PET-MAD, relaxations and nudged elastic bands for a vacancy's hops, then single points of the smaller cell in PET-OMat (47 atoms, at least 5 paths, minima and saddles relaxed again with 287 atoms): 3.5 min on 16 vCPUs (AMD EPYC).", "The learned potential PET-MAD, finite-difference Hessian to precondition DFT's steps, 3 runs (47 atoms): 30 to 46 s each on 4 vCPUs (AMD EPYC), summing to 2.0 min.", "Together these used 3.0 vCPU-hours."]}}